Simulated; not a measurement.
{"formula": "Cs2MgZn3F12", "space_group": "R-3m", "property": "orbital make-up of the electronic states", "method": {"name": "r²SCAN, with Löwdin's projections of the states", "program": "our DFT code", "known_error": "In our tests on 61 crystals, our DFT code and VASP agreed within 0.05 eV on a centre and 1 point on a share nine times in ten, but another choice of orbitals often changes a share by 10 to 60% of itself, and typically moves a centre by 0.1 eV, or by 0.3 for an early metal's d and 0.7 for a metal's p."}, "notes": ["Our DFT code projects the states on free atoms' orbitals, made orthogonal by Löwdin's method, and our own script averages over energy, so counts and shares are approximate.", "A shell's centre is the mean energy of the middle 80% of its filled states, over all its element's atoms, and its marks are the means around their 10% and 90% points. Its count includes its share of the bonds, so a formally empty shell has one too.", "What a shell has below the lowest energy that is counted, as in the 2s bands of N, O and F, is left out, so its count can be short.", "In our tests against measurement (in arXiv:1505.05245 and arXiv:2007.11150), r²SCAN put the d states of Zn and Cd 1.6 to 3.2 eV too high.", "Energies are from the Fermi level, and states are counted down to −12 eV, or −17 for Cs 5p and Zn 3d. A shell may have gaps between its marks, so its centre is a mean and needn't be a level. Weight in a distant band can pull a mark far out, and the centre too.", "Densities of states are of both spins, and are converged to about 5%, except beside narrow peaks and in dips. Those at the Fermi level are averaged over about 0.1 eV, so beside a steep edge they take in its tail.", "The empty d shell of Cs isn't projected on, though those of Ca, Sr and Ba are. So the other atoms' figures take in part of that weight, and can read up to about a fifth higher than they would beside one of those three.", "The rest of the states lies in shells that aren't named, such as most elements' outer s, or in no orbital, as between the atoms. Most metals' empty p shells aren't projected on, so their neighbours' counts and shares take in part of that weight.", "These states are calculated without spin–orbit coupling, which would split Cs 5p.", "The remaining notes are on the crystal's structure and ground state.", "Without a U, r²SCAN can turn an insulating oxide or halide with moments into a metal.", "r²SCAN can give a metal moments that are too large, or that the real one lacks, and can choose the wrong order."], "structure": {"cell": {"a": 7.335, "c": 17.552}, "sites": [["Cs", "6c", 0, 0, 0.3745], ["Mg", "3a", 0, 0, 0], ["Zn", "9d", 0.5, 0, 0.5], ["F", "18h", 0.1289, 0.8711, 0.1883], ["F", "18h", 0.1309, 0.8691, 0.9393]], "relaxed_in": "r²SCAN", "starting_structure": "a calculated one from the Alexandria database"}, "values": {"filled_shells": {"Cs 5p": {"electrons_per_atom": 6.0, "centre_eV": -4.99, "lower_mark_eV": -5.3, "upper_mark_eV": -4.1}, "Zn 3d": {"electrons_per_atom": 9.7, "centre_eV": -4.22, "lower_mark_eV": -5.5, "upper_mark_eV": -1.4}, "F 2p": {"electrons_per_atom": 5.7, "centre_eV": -2.21, "lower_mark_eV": -4.9, "upper_mark_eV": -0.9}}, "states_at_the_fermi_level_per_eV_per_atom": 0.27, "mean_states_per_eV_per_atom_in_ranges_from_the_fermi_level": {"−1.5 to 0 eV": 0.95, "−0.3 to 0 eV": 0.24, "0 to 0.3 eV": 0.32, "0 to 1.5 eV": 0.073}, "shares_at_the_fermi_level_percent": {"F 2p": 68, "Zn 3d": 30, "the rest": 1}, "states_at_the_fermi_level_per_eV_per_atom_of_its_element": {"Zn 3d": 0.49, "F 2p": 0.28}}, "ground_state": {"method": "r²SCAN", "program": "our DFT code", "energy_above_hull_meV_per_atom": 5, "magnetic_order": "ferromagnetic"}, "notes_on_the_results": {"notes": ["Within 1.5 eV of the Fermi level the density of states, per eV and atom and averaged over about 0.1 eV, is highest (2.39) at the lower end of that range. Within 1.5 eV of the Fermi level it is lowest (0.000) at the upper end of that range.", "The remaining notes are on the crystal's structure and ground state.", "The ground state's Fermi level lies about 0.5 eV below a gap of about 6.0 eV, with 2 holes between them for every 18 atoms."]}, "run_times": {"this_property": ["Our DFT code, r²SCAN single point with density of states (18 atoms, 6×6×6 k-mesh, 11×11×11 k-mesh for the density of states, spin-polarised): 92 s on 16 vCPUs (Intel Xeon)."]}}